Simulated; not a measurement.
{"formula": "Tl3VS4", "space_group": "I-43m", "property": "relaxed structure and ground state", "method": {"name": "BLYP", "program": "dft", "in_general": "The crystal is relaxed with density functional theory in a plane-wave PAW code, using BLYP, a GGA functional, with spin. DFT starts from a learned potential's guess (PET-MAD or PET-OMat) where that lies near the starting structure, and from the starting structure too where the guess goes far. A few collinear magnetic orders are tried wherever a moment survives, and the relaxation keeps the starting symmetry unless such an order lowers it. All this is at 0 K, for perfectly ordered crystals, without zero-point energy, spin–orbit coupling, a Hubbard U or long-range dispersion forces.", "caveats": ["Spin–orbit coupling, which is left out, may narrow this gap. In our tests on 202 insulators with thallium, pooled over methods from PBE and r²SCAN to hybrids and G₀W₀, it took 0.15 eV off the gap in the median, and up to 1.0."]}, "structure": {"cell": {"a": 7.94}, "sites": [["Tl", "6b", 0, 0.5, 0.5], ["V", "2a", 0, 0, 0], ["S", "8c", 0.1589, 0.1589, 0.1589]], "relaxed_in": "BLYP", "starting_structure": "a measured one from the Crystallography Open Database", "before_relaxation": {"space_group": "I-43m", "cell": {"a": 7.504}, "sites": [["Tl", "6b", 0, 0.5, 0.5], ["V", "2a", 0, 0, 0], ["S", "8c", 0.167, 0.167, 0.167]]}}, "values": {"volume_Å3_per_atom": 31.28, "density_g_per_cm3": 5.26, "formation_energy_eV_per_atom": -0.737, "band_gap_eV": 1.89, "least_direct_gap_eV": 1.94, "magnetic_order": "none"}, "measured": ["Measured at an unlisted temperature: a = 7.504 Å (Comptes Rendus Hebdomadaires des Seances de l'Academie des Sciences, Serie C, Sciences Chimiques 287, 47, 1978; COD 1530958). The relaxed volume is 18.5% larger. In the measured cell, the relaxed fractional coordinates put every atom within 0.11 Å of its measured place."], "notes_on_the_results": {"notes": ["Relaxed Tl₃VS₄: space group I-43m, 8 atoms in the primitive cell, 31.28 Å³ per atom, 5.26 g/cm³", "Neighbours: Tl has 4 S at 3.24 Å [TlS₄, with angles of 67 and 134°]. V has 4 S at 2.19 Å [VS₄ tetrahedron]. S has 1 V at 2.19 Å and 3 Tl at 3.24 Å. The shortest Tl–Tl distance is 3.97 Å and Tl–V 3.97 Å.", "Formation energy: −0.737 eV per atom, from hcp Tl (space group P6_3/mmc), bcc V (space group Im-3m) and orthorhombic S₈ (space group Fddd).", "Magnetism: no moments survive from a start with parallel spins.", "Band gap (BLYP): 1.89 eV, indirect, from H to N. The least direct gap is 1.94 eV, at N. Spin–orbit coupling, which is left out, may narrow this gap. In our tests on 202 insulators with thallium, pooled over methods from PBE and r²SCAN to hybrids and G₀W₀, it took 0.15 eV off the gap in the median, and up to 1.0."]}, "run_times": {"this_calculation": ["BLYP single point (8 atoms, 4×4×4 k-mesh, spin-polarised): 7 s on 4 vCPUs (AMD EPYC).", "BLYP relaxation, 2 runs (8 atoms): 6 s (6×6×6 k-mesh, 2 steps) and 8 s (4×4×4 k-mesh, 6 steps) on 4 vCPUs (AMD EPYC).", "BLYP single point with band energies, 2 runs (8 atoms, 32 k-points): 5 s (bands at 19 k-points) and 5 s (bands at 7 k-points) on 4 vCPUs (AMD EPYC).", "Together these used 2.1 vCPU-minutes."]}}